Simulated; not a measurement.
{"material": "amorphous SiO₂/largely crystalline HfO₂ with an oxide layer of 75% Na and 25% Dy", "family": "dipole layers between amorphous silica and largely crystalline hafnia", "design": {"dopant": "Na", "codopant": "Dy", "share": 25}, "added_cations_1e14_per_cm2": {"Dy": 1.81, "Na": 5.44}, "method": "Learned potentials made this structure. NEP89 quenched the two films, and PET-MAD relaxed them, and then, with every mass set to 25 u, melted the middle of the stack at 5000 K, held it at 3200 K for 4.5 ps, cooled it to 1400 K in 9 ps and then to 100 K, and relaxed it. r²SCAN in our DFT code at 500 eV (PAW, Γ point, dipole correction) then relaxed it for up to 12 steps, towards 0.12 eV/Å. Atoms tagged 0 stayed where the potentials put them, and those tagged 2 moved as one body. The undoped stacks' and crystalline oxides' values were calculated beforehand in our DFT code, with the same PAW files. A threshold shift is the vacuum step of a blank, which is the same stack with a layer of HfO₂, less this stack's. The learned potential is poor for open 4f shells, so it melted Y in place of Dy, and only the DFT relaxation tells the two apart. There Dy is trivalent, with its 4f electrons held in the core, so their levels are left out of the gap.", "check_against_measurements": "This method missed its check: for six elements, differences between mean shifts were 0.32 V off, where 0.25 was allowed and predicting no change gives 0.44. That supports a large change's direction, and not its size. The other quantities are unchecked. Measured with Dy alone, in other stacks: about −0.25 V from a 1 nm cap, of which an unknown share reached the interface (Van Elshocht et al., Journal of Vacuum Science and Technology B 27, 209, 2009). No measured shift was compared for Na.", "limits": "There is no silicon channel, gate metal or fixed charge, and the layer was put at the interface by hand. The potentials have no explicit long-range electrostatics. PET-MAD's energies favour large dipoles more than r²SCAN's do, so it probably exaggerates differences between layers. The slab's free faces can set its gap. The melt's height is fixed by an assumed volume for each oxide, which the added thickness mostly repeats.", "note": "This is one small glass. Its step scatters from glass to glass by 0.6 to 1.2 V, depending on the layer, so only the mean of many is a prediction. A state's shares are as our DFT code divides it among the atoms, and another division would give other shares.", "caution": "Some of these results are doubtful; see the notes after them.", "zero_of_the_shifts": "The blank only adds HfO₂ to HfO₂, which should shift nothing, yet its vacuum step lies 0.26 ± 0.05 V from that of the stack with no layer, for an unknown cause. So the zero of these shifts is unsure by about that much, and those from the blank were mostly more negative than the measured ones.", "threshold_shift_of_all_cells_V": {"mean": -1.34, "standard_error": 0.082, "cells": 127, "mean_from_the_stack_with_no_layer": -1.087}, "r2SCAN": {"vacuum_step_hafnia_less_silica_eV": 0.093, "slab_gap_eV": 3.791, "highest_filled_state_shares": {"Si": 0.0, "O": 0.95, "Hf": 0.04, "Dy": 0.0, "Na": 0.01}, "lowest_empty_state_shares": {"Si": 0.16, "O": 0.62, "Hf": 0.02, "Dy": 0.01, "Na": 0.19}, "threshold_shift_V": -1.694, "largest_force_left_eV_per_angstrom": 0.075, "dopants": {"Dy": {"effective_coordination_number": 4.99, "oxygen_bond_angstrom": 2.218, "share_of_its_oxygens_on_Si": 0.4, "share_of_its_oxygens_on_Hf": 0.7}, "Na": {"effective_coordination_number": 3.68, "oxygen_bond_angstrom": 2.378, "share_of_its_oxygens_on_Si": 0.43, "share_of_its_oxygens_on_Hf": 0.62}}, "Si_O_Si_bridges": 45, "oxygens_on_one_Si": 6, "O_O_bonds": 0}, "structure_from_the_learned_potentials": {"cell_angstrom": [10.5, 10.5, 28.0], "elements": "Si Si Si Si O Si O O O O O O O O Si O Si O O O O Si Si O Si O Si Si O Si O Si O O Si O O Si Si O Si O O O Si O Si O O O O O O O O Si O O O Si O O O O O O Si O O O Si O O O O Hf Hf Hf O O Hf O Hf O Hf O O Hf O O Hf Hf O O Hf Hf O O Hf Hf O O O O Hf O O Hf O Hf O O Hf O O O O O O O Hf O O O O Hf Hf O O O O O Hf Hf O O O O O O O O Hf Hf Dy Na O Dy O O O Na Na Na O Na Na O", "tags": "10110101010010101001100110010000001010010001110011011111001011010101111012222222211112211112212111111122111221212121221211121121221112221212222211111111111111", "positions_angstrom": [[5.377, 1.032, 11.038], [0.029, 0.477, 6.1], [5.122, 4.571, 14.175], [1.34, 1.079, 9.76], [0.359, 4.674, 5.46], [9.527, 2.625, 10.772], [9.82, 3.483, 7.483], [9.134, 1.278, 11.579], [0.684, 6.24, 7.67], [6.824, 0.297, 11.582], [0.181, 1.954, 5.448], [3.672, 9.9, 7.752], [10.037, 7.63, 9.857], [10.15, 7.222, 5.472], [4.681, 3.751, 9.432], [7.643, 7.976, 5.549], [10.273, 6.25, 8.996], [6.54, 6.491, 7.348], [8.519, 3.264, 5.18], [5.059, 0.068, 9.776], [1.159, 8.348, 11.836], [5.299, 6.483, 8.359], [2.772, 0.63, 7.15], [4.262, 4.532, 12.748], [8.342, 10.412, 11.156], [7.267, 3.893, 7.402], [9.726, 9.904, 8.621], [3.12, 4.938, 11.692], [4.418, 3.445, 7.851], [9.18, 8.419, 5.976], [9.658, 9.838, 5.3], [4.358, 3.107, 6.281], [4.987, 6.878, 5.269], [2.139, 1.494, 8.378], [0.2, 5.094, 11.675], [1.559, 10.446, 6.308], [3.383, 8.59, 13.02], [0.732, 6.16, 6.04], [6.57, 6.749, 5.759], [5.196, 7.977, 9.0], [3.713, 6.039, 5.932], [9.44, 8.628, 7.595], [3.912, 6.239, 7.536], [5.489, 2.577, 10.312], [4.261, 9.311, 9.162], [3.18, 6.527, 11.356], [8.556, 4.02, 8.357], [9.779, 0.637, 7.544], [4.505, 0.962, 12.353], [9.916, 6.454, 12.197], [2.232, 6.563, 5.539], [0.29, 2.331, 9.866], [5.504, 5.218, 9.435], [9.039, 9.08, 11.866], [8.356, 3.214, 9.769], [10.148, 7.932, 11.465], [7.074, 5.351, 5.109], [8.817, 5.601, 8.68], [9.7, 3.824, 11.878], [9.993, 3.36, 5.871], [0.507, 5.292, 10.094], [2.028, 0.928, 11.167], [3.708, 4.437, 5.584], [0.572, 10.124, 9.479], [3.584, 1.677, 6.192], [1.628, 4.764, 12.361], [7.146, 3.866, 5.777], [3.346, 4.085, 10.32], [3.146, 8.871, 10.258], [8.43, 10.131, 9.571], [2.77, 8.074, 11.611], [5.812, 2.971, 5.547], [3.184, 3.138, 17.457], [0.788, 6.773, 22.838], [7.791, 6.772, 22.831], [4.291, 0.154, 21.361], [6.04, 2.818, 22.461], [7.79, 0.156, 21.362], [6.04, 4.289, 21.068], [9.543, 6.817, 20.876], [9.54, 2.818, 22.468], [6.234, 0.543, 17.104], [4.284, 9.76, 17.386], [6.251, 5.751, 17.205], [0.264, 8.982, 16.183], [6.042, 6.816, 20.875], [9.541, 4.289, 21.077], [4.42, 4.766, 17.138], [5.882, 3.289, 17.661], [4.176, 8.242, 18.904], [7.75, 9.574, 17.386], [7.791, 5.404, 21.358], [7.786, 3.966, 22.888], [2.698, 5.92, 17.026], [0.791, 5.406, 21.364], [7.767, 4.296, 17.752], [2.579, 0.632, 17.21], [7.907, 8.106, 18.749], [3.417, 1.868, 15.775], [2.228, 1.743, 18.806], [4.471, 5.769, 15.086], [2.062, 2.083, 14.474], [2.537, 1.569, 20.878], [2.539, 9.542, 21.077], [9.532, 1.642, 18.619], [0.753, 0.451, 19.312], [0.904, 10.076, 14.696], [0.788, 0.156, 21.364], [6.042, 1.566, 20.878], [6.01, 7.103, 18.706], [2.537, 6.82, 20.88], [7.907, 2.876, 19.209], [4.29, 5.404, 21.36], [6.671, 4.499, 13.862], [4.292, 6.771, 22.834], [5.929, 8.518, 17.127], [9.54, 9.54, 21.072], [4.291, 3.963, 22.886], [4.365, 0.621, 19.112], [6.041, 9.538, 21.071], [6.229, 1.67, 18.799], [7.783, 0.31, 19.185], [7.761, 5.639, 19.318], [0.79, 1.523, 22.839], [9.272, 5.608, 17.217], [9.587, 6.811, 18.762], [2.54, 2.818, 22.464], [9.557, 0.17, 17.17], [7.789, 9.214, 22.889], [0.787, 9.216, 22.889], [0.848, 5.798, 19.262], [0.626, 2.826, 18.42], [2.421, 7.146, 18.598], [2.539, 8.068, 22.465], [4.291, 9.213, 22.888], [0.791, 3.966, 22.891], [0.695, 7.262, 15.23], [7.791, 1.523, 22.838], [2.756, 8.524, 16.786], [4.29, 1.521, 22.833], [2.54, 4.29, 21.075], [9.54, 1.569, 20.882], [6.041, 8.066, 22.461], [9.539, 8.067, 22.462], [2.771, 7.244, 15.09], [6.861, 2.374, 15.473], [8.793, 8.556, 15.999], [2.385, 0.316, 13.194], [4.22, 0.096, 15.307], [0.564, 8.086, 18.139], [4.347, 5.628, 19.064], [8.983, 6.474, 15.102], [0.836, 4.602, 17.216], [6.902, 4.332, 11.645], [4.746, 3.327, 15.203], [10.472, 1.615, 15.494], [5.452, 9.776, 13.6], [8.785, 2.8, 16.822]]}, "structure_after_r2SCAN": {"cell_angstrom": [10.5, 10.5, 28.0], "elements": "Si Si Si Si O Si O O O O O O O O Si O Si O O O O Si Si O Si O Si Si O Si O Si O O Si O O Si Si O Si O O O Si O Si O O O O O O O O Si O O O Si O O O O O O Si O O O Si O O O O Hf Hf Hf O O Hf O Hf O Hf O O Hf O O Hf Hf O O Hf Hf O O Hf Hf O O O O Hf O O Hf O Hf O O Hf O O O O O O O Hf O O O O Hf Hf O O O O O Hf Hf O O O O O O O O Hf Hf Dy Na O Dy O O O Na Na Na O Na Na O", "tags": "10110101010010101001100110010000001010010001110011011111001011010101111012222222211112211112212111111122111221212121221211121121221112221212222211111111111111", "positions_angstrom": [[5.488, 1.086, 10.93], [0.029, 0.477, 6.1], [5.29, 5.064, 13.912], [1.338, 1.095, 9.747], [0.359, 4.674, 5.46], [9.565, 2.653, 10.784], [9.82, 3.483, 7.483], [9.183, 1.298, 11.577], [0.684, 6.24, 7.67], [6.884, 0.329, 11.549], [0.181, 1.954, 5.448], [3.672, 9.9, 7.752], [10.026, 7.639, 9.836], [10.15, 7.222, 5.472], [4.702, 3.772, 9.415], [7.643, 7.976, 5.549], [10.274, 6.252, 8.998], [6.54, 6.491, 7.348], [8.519, 3.264, 5.18], [5.2, 0.085, 9.682], [1.177, 8.363, 11.76], [5.299, 6.483, 8.359], [2.772, 0.63, 7.15], [4.483, 4.816, 12.475], [8.396, 10.431, 11.157], [7.267, 3.893, 7.402], [9.726, 9.904, 8.621], [3.196, 5.099, 11.567], [4.418, 3.445, 7.851], [9.18, 8.419, 5.976], [9.658, 9.838, 5.3], [4.358, 3.107, 6.281], [4.987, 6.878, 5.269], [2.139, 1.494, 8.378], [0.276, 5.127, 11.668], [1.559, 10.446, 6.308], [3.421, 8.764, 12.888], [0.732, 6.16, 6.04], [6.57, 6.749, 5.759], [5.208, 7.981, 8.993], [3.713, 6.039, 5.932], [9.44, 8.628, 7.595], [3.912, 6.239, 7.536], [5.566, 2.611, 10.198], [4.324, 9.354, 9.136], [3.195, 6.674, 11.168], [8.556, 4.02, 8.357], [9.779, 0.637, 7.544], [4.608, 1.096, 12.219], [9.938, 6.464, 12.164], [2.232, 6.563, 5.539], [0.281, 2.337, 9.824], [5.538, 5.237, 9.42], [9.06, 9.082, 11.852], [8.387, 3.262, 9.796], [10.171, 7.944, 11.445], [7.074, 5.351, 5.109], [8.817, 5.601, 8.68], [9.83, 3.82, 11.904], [9.993, 3.36, 5.871], [0.519, 5.291, 10.073], [2.085, 0.993, 11.107], [3.708, 4.437, 5.584], [0.57, 10.136, 9.474], [3.584, 1.677, 6.192], [1.74, 4.912, 12.316], [7.146, 3.866, 5.777], [3.353, 4.143, 10.25], [3.156, 9.024, 10.185], [8.442, 10.142, 9.568], [2.784, 8.206, 11.516], [5.812, 2.971, 5.547], [3.292, 3.696, 17.036], [0.822, 7.438, 22.455], [7.826, 7.438, 22.448], [4.326, 0.819, 20.978], [6.075, 3.484, 22.078], [7.825, 0.821, 20.979], [6.075, 4.954, 20.685], [9.577, 7.483, 20.492], [9.574, 3.483, 22.085], [6.224, 1.194, 16.701], [4.257, 10.298, 17.059], [6.258, 6.381, 16.826], [0.121, 9.496, 15.77], [6.076, 7.482, 20.492], [9.576, 4.954, 20.694], [4.438, 5.368, 16.895], [5.891, 3.933, 17.389], [4.2, 8.838, 18.559], [7.726, 10.213, 16.988], [7.826, 6.069, 20.975], [7.821, 4.631, 22.505], [2.677, 6.472, 16.76], [0.825, 6.071, 20.981], [7.782, 4.9, 17.373], [2.675, 1.216, 16.831], [7.942, 8.739, 18.328], [3.712, 2.396, 15.43], [2.28, 2.346, 18.398], [4.362, 6.077, 14.807], [2.355, 2.562, 14.15], [2.572, 2.234, 20.495], [2.574, 10.207, 20.694], [9.579, 2.253, 18.219], [0.791, 1.091, 18.915], [0.859, 10.615, 14.387], [0.823, 0.821, 20.981], [6.077, 2.231, 20.495], [6.06, 7.728, 18.333], [2.571, 7.485, 20.497], [7.967, 3.497, 18.82], [4.325, 6.07, 20.976], [6.797, 5.438, 13.584], [4.327, 7.436, 22.451], [5.938, 9.128, 16.752], [9.574, 10.206, 20.689], [4.326, 4.629, 22.503], [4.405, 1.234, 18.755], [6.076, 10.203, 20.688], [6.255, 2.284, 18.436], [7.804, 0.941, 18.787], [7.77, 6.276, 18.929], [0.824, 2.189, 22.456], [9.253, 6.24, 16.833], [9.586, 7.419, 18.391], [2.575, 3.483, 22.081], [9.555, 0.744, 16.78], [7.824, 9.88, 22.506], [0.822, 9.881, 22.506], [0.856, 6.434, 18.882], [0.687, 3.405, 17.905], [2.397, 7.773, 18.254], [2.574, 8.734, 22.082], [4.326, 9.878, 22.505], [0.825, 4.631, 22.508], [0.611, 7.762, 14.886], [7.825, 2.188, 22.454], [2.755, 9.047, 16.462], [4.324, 2.187, 22.45], [2.575, 4.956, 20.692], [9.574, 2.234, 20.498], [6.075, 8.732, 22.078], [9.574, 8.732, 22.078], [2.703, 7.662, 14.854], [7.174, 2.697, 15.084], [8.646, 9.21, 15.488], [2.578, 0.601, 13.15], [4.216, 0.493, 14.959], [0.522, 8.7, 17.728], [4.391, 6.253, 18.736], [8.687, 6.987, 14.707], [0.773, 5.241, 16.761], [6.975, 4.94, 11.421], [5.172, 3.673, 14.766], [10.748, 2.206, 15.219], [5.585, 9.92, 13.554], [8.826, 3.413, 16.442]]}, "notes_on_the_results": {"known_limit": "Where our DFT code holds a lanthanide's 4f shell in the core, it uses pslibrary's PAW files with an added f projector. That projector was set by agreement with VASP, so a repeat in VASP isn't wholly independent. "}, "run_times": ["melt and quench of 2 cells with the learned potential PET-MAD, 64 runs (158 atoms): 2,603 to 5,170 s each on 4 vCPUs (AMD EPYC, Intel Xeon).", "r²SCAN relaxation in our DFT code, 127 runs (158 atoms): 119 to 779 s each on 16 vCPUs (AMD EPYC, Intel Xeon).", "HSE06 single point in our DFT code, 4 runs (158 atoms): 431 to 1,361 s each on 16 vCPUs (AMD EPYC, Intel Xeon)."]}